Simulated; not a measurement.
{"material": "amorphous Hf₇₆Ti₁₃Al₁₁ oxide", "nominal_atomic_percent": {"Al": 3.74, "Hf": 25.81, "O": 66.04, "Ti": 4.41}, "how_its_cells_were_made": "The learned potential PET-MAD-S 1.6 cooled 6 melts of about 101 atoms (starting temperature 4100 to 4400 K) at 90 to 97 K/ps, with its pressure corrected to DFT's, to 45% of their starting temperature, and then to 300 K in a few ps. VASP, in r²SCAN+rVV10 without spin, then relaxed each glass's atoms and volume at 0 K. Springs kept the hot anions from pairing. So fast a quench leaves more disorder than a real glass has, and the composition may really crystallise or unmix.", "cells": 6, "density": {"method": "The volume that VASP's r²SCAN+rVV10 gave after the learned potential's quench.", "known_error": "It was 4% from the measured density (root mean square) in 45 oxide glasses and dense films.", "g_per_cm3": 8.3}, "thermal_conductivity": {"method": "Calculated by the harmonic theory of Allen and Feldman, in r²SCAN+rVV10 without spin, by our plane-wave PAW DFT code. That relaxed each cell's atoms again at its volume, to 0.003 eV/Å, and found its force constants by perturbation theory, at 500 eV and Γ. They were interpolated to 4×4×4 wavevectors, with the long-ranged forces of the Born charges. A mode's diffusivity sums its couplings to the others by the heat flux, and we gave that sum's delta function a Gaussian's standard deviation of 1.2 meV, which is four spacings of the lower half of the modes. The modes have Bose–Einstein statistics, and the structure is frozen at every temperature. Anharmonicity, the long free paths of sound waves, any electrons' heat and a film's interfaces are left out.", "known_error": "It usually reads low, and it failed its check on films. For about 55 bulk oxide glasses at room temperature, it gave a median 0.8 of the measured value, and 0.65 to 1.1 for eight in ten. About a quarter of those were measured as diffusivities, which we multiplied by our own heat capacities. For 19 oxide and nitride films the median was 0.8 too, but that range was 0.5 to 1.6, and it predicted the changes between one laboratory's films no better than assuming none. In–Zn and In–Ga–Zn oxides read 0.45 to 0.75, and no oxide of Hf or Zr could be checked. Other temperatures are nearly unchecked, and the cold values can be much lower still, as Si₃N₄'s was at 100 K.", "numerical_tests": "In tests on three to fourteen oxide cells each, other k-points, a higher cutoff or HSE06 moved the value at 300 K by under 2%. Twice the atoms moved Al₂O₃'s by 2%, and SiO₂'s by −1 ± 8%. VASP's force constants, with our own sum, agreed within 3% in two cells.", "at_300_k_w_per_m_k": 0.865, "its_standard_error_over_the_cells": 0.01, "by_cell_at_300_k_w_per_m_k": {"1": 0.821, "2": 0.883, "3": 0.874, "4": 0.845, "5": 0.869, "6": 0.9}, "thermal_diffusivity_at_300_k_mm2_per_s": 0.337, "by_temperature_w_per_m_k": {"100 K": 0.4, "150 K": 0.566, "200 K": 0.696, "250 K": 0.794, "300 K": 0.865, "400 K": 0.956, "500 K": 1.01, "600 K": 1.04}}, "minimum_thermal_conductivity": {"method": "Cahill and Pohl's formula, for comparison, with the speeds of sound from Voigt's averages of VASP's r²SCAN+rVV10 elastic constants. For those a learned potential proposed how the ions follow a strain.", "known_error": "For about 75 oxides and nitrides, the value at 300 K was a median 1.0 times the measured one, and 0.7 to 1.6 for eight in ten. Such cells' Young's moduli average about a fifth under the measured ones, so the speeds are probably a tenth low.", "longitudinal_and_transverse_speeds_km_per_s": [5.07, 2.63], "at_300_k_w_per_m_k": 0.98, "at_high_temperature_w_per_m_k": 1.1}, "thermodynamics": {"method": "Our harmonic sums over the same r²SCAN+rVV10 modes of our DFT code, at constant volume.", "known_error": "They weren't checked against measurements. They leave out anharmonicity, expansion, the glass transition and the configurational entropy.", "heat_capacity_j_per_g_k": {"100 K": 0.124, "150 K": 0.189, "200 K": 0.241, "250 K": 0.28, "300 K": 0.31, "400 K": 0.347, "500 K": 0.369, "600 K": 0.382}, "vibrational_entropy_at_300_k_j_per_k_and_mole_of_atoms": 19.2, "zero_point_energy_mev_per_atom": 70.8}, "vibrations": {"method": "Our sums over the same harmonic r²SCAN+rVV10 modes and Allen–Feldman diffusivities of our DFT code, with the cells pooled. A participation ratio is 1 where all atoms share a mode's energy equally.", "known_error": "They weren't checked against measurements. In four cells of various glasses, VASP's wavenumbers agreed within about 5 cm⁻¹ (root mean square). So small a cell describes the lowest band poorly, and overstates a localised mode's participation ratio.", "columns": ["per cent of the modes", "their mean diffusivity in mm²/s", "per cent of the conductivity at 300 K", "their mean participation ratio at Γ", "per cent of the infrared intensity at Γ, by the Born charges of every cell"], "by_wavenumber_per_cm": {"0 to 50": [1.5, 0.837, 5.2, 0.18, 0.2], "50 to 100": [7.3, 0.47, 13.6, 0.21, 0.6], "100 to 150": [9.4, 0.377, 13.7, 0.25, 1.4], "150 to 200": [8.5, 0.336, 10.8, 0.33, 3.3], "200 to 250": [7.8, 0.276, 7.8, 0.38, 6.4], "250 to 300": [7.1, 0.291, 7.1, 0.37, 10.5], "300 to 350": [6.8, 0.306, 6.9, 0.36, 11.1], "350 to 400": [6.9, 0.299, 6.3, 0.37, 10.9], "400 to 450": [7.2, 0.312, 6.4, 0.37, 11.6], "450 to 500": [7.1, 0.307, 5.8, 0.35, 11.1], "500 to 550": [6.8, 0.292, 4.8, 0.34, 9.0], "550 to 600": [5.6, 0.286, 3.5, 0.3, 7.8], "600 to 650": [4.3, 0.312, 2.7, 0.3, 5.1], "650 to 700": [3.3, 0.329, 1.9, 0.28, 3.7], "700 to 750": [3.4, 0.327, 1.8, 0.26, 2.1], "750 to 800": [3.5, 0.241, 1.2, 0.21, 2.1], "800 to 850": [2.4, 0.172, 0.5, 0.13, 1.6], "850 to 900": [0.9, 0.111, 0.1, 0.06, 1.2], "900 to 950": [0.4, 0.07, 0.0, 0.03, 0.4]}}, "dielectric_response": {"method": "Perturbation theory in r²SCAN+rVV10 by our DFT code, on a shifted 2×2×2 mesh, with the ions' part from the harmonic modes at Γ. One soft mode can dominate that part in a cell, so these are medians over every cell.", "known_error": "These weren't themselves checked against measurements. In 356 oxide cells both constants were a median 2% above those of a method in VASP, whose static constant erred by about 25% against measured oxides. That one was 1.6 to 1.8 times too high for five of nine films with much La or Zr, and only 0.4 to 0.6 of the four highest measured constants, those of Nb₂O₅, SrTa₂O₆, LaLuO₃ and a bismuth borate.", "electronic_dielectric_constant": 4.4, "static_dielectric_constant": 21.1, "mean_born_charges_e": {"Al": 3.08, "Hf": 5.05, "O": -2.47, "Ti": 4.81}}, "run_times": ["r²SCAN+rVV10 relaxation, perturbation theory with a field and Allen–Feldman sums in our DFT code, 6 runs (98 to 103 atoms): 659 to 909 s each on 16 vCPUs (AMD EPYC)."]}